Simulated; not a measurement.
{"formula": "NbPd8Zn2", "space_group": "C2/m", "property": "orbital make-up of the electronic states", "method": {"name": "r²SCAN, with Löwdin's projections of the states", "program": "our DFT code", "known_error": "In our tests on 61 crystals, our DFT code and VASP agreed within 0.05 eV on a centre and 1 point on a share nine times in ten, but another choice of orbitals often changes a share by 10 to 60% of itself, and typically moves a centre by 0.1 eV, or by 0.3 for an early metal's d and 0.7 for a metal's p."}, "notes": ["Our DFT code projects the states on free atoms' orbitals, made orthogonal by Löwdin's method, and our own script averages over energy, so counts and shares are approximate.", "A shell's centre is the mean energy of the middle 80% of its filled states, over all its element's atoms, and its marks are the means around their 10% and 90% points. Its count includes its share of the bonds, so a formally empty shell has one too.", "In our tests against measurement (in arXiv:1505.05245 and arXiv:2007.11150), r²SCAN put the d states of Zn and Cd 1.6 to 3.2 eV too high.", "Energies are from the Fermi level, and states are counted down to −12 eV, or −17 for Nb 4d and Zn 3d. A shell may have gaps between its marks, so its centre is a mean and needn't be a level. Weight in a distant band can pull a mark far out, and the centre too.", "Densities of states are of both spins, and are converged to about 5%, except beside narrow peaks and in dips. Those at the Fermi level are averaged over about 0.1 eV, so beside a steep edge they take in its tail.", "The rest of the states lies in shells that aren't named, such as most elements' outer s, or in no orbital, as between the atoms. Most metals' empty p shells aren't projected on, so their neighbours' counts and shares take in part of that weight."], "values": {"filled_shells": {"Nb 4d": {"electrons_per_atom": 3.9, "centre_eV": -3.19, "lower_mark_eV": -5.1, "upper_mark_eV": -0.4}, "Pd 4d": {"electrons_per_atom": 9.4, "centre_eV": -3.0, "lower_mark_eV": -5.0, "upper_mark_eV": -1.1}, "Zn 3d": {"electrons_per_atom": 10.0, "centre_eV": -7.21, "lower_mark_eV": -7.4, "upper_mark_eV": -6.5}}, "states_at_the_fermi_level_per_eV_per_atom": 0.58, "mean_states_per_eV_per_atom_in_ranges_from_the_fermi_level": {"−1.5 to 0 eV": 0.92, "−0.3 to 0 eV": 0.51, "0 to 0.3 eV": 0.5, "0 to 1.5 eV": 0.46}, "shares_at_the_fermi_level_percent": {"Pd 4d": 44, "Nb 4d": 24, "the rest": 32}, "states_at_the_fermi_level_per_eV_per_atom_of_its_element": {"Nb 4d": 1.53, "Pd 4d": 0.35, "Zn 3d": 0.012}}, "structure": {"cell": {"a": 13.869, "b": 3.98, "c": 6.19, "beta": 107.62}, "sites": [["Nb", "2a", 0, 0, 0], ["Pd", "4i", 0.0991, 0, 0.4574], ["Pd", "4i", 0.1807, 0, 0.9238], ["Pd", "4i", 0.3591, 0, 0.8077], ["Pd", "4i", 0.4568, 0, 0.2703], ["Zn", "4i", 0.2789, 0, 0.3549]], "relaxed_in": "r²SCAN", "starting_structure": "a calculated one from the Alexandria database"}, "ground_state": {"method": "r²SCAN", "program": "our DFT code", "energy_above_hull_meV_per_atom": 63, "magnetic_order": "none"}, "notes_on_the_results": {"notes": ["Within 1.5 eV of the Fermi level the density of states, per eV and atom and averaged over about 0.1 eV, is highest (1.57) at the lower end of that range. Within 1.5 eV of the Fermi level it is lowest (0.36) at +1.30 eV."]}, "run_times": {"this_property": ["Our DFT code, r²SCAN single point with density of states (11 atoms, 486 k-points, 3,179-point k-mesh for the density of states): 2.1 min on 16 vCPUs (Intel Xeon)."]}}